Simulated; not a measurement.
{"formula": "ScHf4Ru5", "space_group": "P4/mmm", "property": "electric field gradients and quadrupole couplings", "method": {"name": "r²SCAN", "program": "dft", "known_error": "In our tests on 74 crystals, 83 quadrupole couplings of various elements lay typically 10% from the measured ones, and within 25% four times in five, though small ones can be far off."}, "notes": ["The gradients are for atoms at rest. Vzz is the tensor's principal value of largest size. A coupling is the size of eQVzz/h, for the isotope's tabulated quadrupole moment Q (Stone, IAEA, INDC(NDS)-0833, 2021). A site's number counts its element's sites in the structure's order.", "Spin–orbit coupling is left out, which can move the gradients at and beside Hf. In our tests it moved some heavy elements' by next to nothing, and Bi's in Bi₂Se₃ by over half."], "caution": "Some of these results are doubtful; see the notes after them.", "structure": {"cell": {"a": 3.225, "c": 16.135}, "sites": [["Sc", "1a", 0, 0, 0], ["Hf", "2g", 0, 0, 0.197], ["Hf", "2g", 0, 0, 0.3991], ["Ru", "1d", 0.5, 0.5, 0.5], ["Ru", "2h", 0.5, 0.5, 0.1028], ["Ru", "2h", 0.5, 0.5, 0.301]], "relaxed_in": "r²SCAN", "starting_structure": "a calculated one from the Alexandria database"}, "values": {"sites": {"Sc": {"Vzz_1e21_V_per_m2": -0.22, "asymmetry": 0.0, "Vzz_axis": "along c", "isotope": "45Sc", "quadrupole_coupling_size_MHz": 1.18, "highest_NQR_line_MHz": 0.253}, "Hf1": {"Vzz_1e21_V_per_m2": 1.24, "asymmetry": 0.0, "isotope": "177Hf", "quadrupole_coupling_size_MHz": 101, "highest_NQR_line_MHz": 21.6}, "Hf2": {"Vzz_1e21_V_per_m2": 0.53, "asymmetry": 0.0, "isotope": "177Hf", "quadrupole_coupling_size_MHz": 43.1, "highest_NQR_line_MHz": 9.24}, "Ru1": {"Vzz_1e21_V_per_m2": -0.41, "asymmetry": 0.0, "isotope": "101Ru", "quadrupole_coupling_size_MHz": 4.54, "highest_NQR_line_MHz": 1.36}, "Ru2": {"Vzz_1e21_V_per_m2": null}, "Ru3": {"Vzz_1e21_V_per_m2": -0.72, "asymmetry": 0.0, "isotope": "101Ru", "quadrupole_coupling_size_MHz": 8.03, "highest_NQR_line_MHz": 2.41}}}, "ground_state": {"method": "r²SCAN", "program": "dft", "energy_above_hull_meV_per_atom": 6, "magnetic_order": "none"}, "notes_on_the_results": {"notes": ["In 10²¹ V/m², Vzz comes out as +0.46 (asymmetry 0.00) at Ru2. That isn't given as a value, since it changes much with the k-points.", "At Sc, a coarser mesh of k-points changes the gradient by 22%.", "At Hf1, Hf2, Ru1 and Ru3, a coarser mesh of k-points may change the gradient by up to a quarter, or by 0.04 × 10²¹ V/m² where it is small."]}, "run_times": {"this_property": ["r²SCAN single point with electric field gradients, 2 runs (10 atoms): 15 s (1,176 k-points) and 27 s (2,352 k-points) on 16 vCPUs (AMD EPYC)."]}}